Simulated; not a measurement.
{"series": "Ni(CH3CH(CH2)CH3)(tmeda)Cl* → Ni(tmeda)Cl* + CH3CH(CH2)CH3* (CH3CH(CH2)CH3 is isobutyl, C4H9) (tmeda is tetramethylethylenediamine, C6H16N2), on the clean faces of conductors", "what_changes": "the face", "about": "These values are gathered from the members' own records, and the series may have further members that aren't given here. A pair of members is compared in the methods that have both. The methods disagree on it if two put it in opposite orders, each by more than any stated margin, and it's otherwise too close to tell if one is within that margin. Signs are counted likewise. A percentage is null where the mean size is within the margin. Agreement between methods doesn't show that they're right.", "quantities": [{"quantity": "the reaction's energy, in eV", "methods_and_checks": ["Plane-wave PAW DFT. rev-vdW-DF2 made the structures and vibrations, from starts that learned potentials proposed, and r²SCAN+rVV10, optB88-vdW and RPBE are single points on those structures. optB88-vdW is close kin to rev-vdW-DF2, so their agreement shows little, and RPBE has no dispersion, so it binds large fragments too weakly. A star marks what is adsorbed. Each fragment is alone in its cell on a clean face, where a film that grows is crowded and rough. Energies are electronic, with no zero-point energy unless they say so. Against 9 binding energies of H, O and small molecules on Ru, Rh and Ir, derived from measurements, the mean absolute error was 0.33 eV (29% of the mean size) in rev-vdW-DF2, 0.49 (43%) in r²SCAN+rVV10, 0.33 (29%) in optB88-vdW and 0.29 (25%) in RPBE. In rev-vdW-DF2, all of them were too strong. RPBE's error is mostly that of NH₃ and two alkanes, which it binds too weakly or not at all. In rev-vdW-DF2, 7 differences between them of over 0.2 eV (0.61 on average) were 25% off, and 100% had the right sign. So rev-vdW-DF2 missed our pass mark (0.2 eV and 25%, with differences under 50% off and 85% right in sign). Trends between faces are barely tested. No measured case had a halogen, a precursor or a large ligand, or was on Mo or a compound. In all 26 whole reactions that were checked against tabulated enthalpies (of metal halides, carbonyls and RuO₄), all four methods put the way from the gaseous precursor to the film too far uphill, by a mean 1.6 to 1.9 eV a molecule (47% to 57% of the mean size). Their spread doesn't show this error, and how it's shared among the steps is unknown."], "members": [{"member": "NiAl(100)", "rev-vdW-DF2": -3.24, "r²SCAN+rVV10": -3.36, "optB88-vdW": -3.19, "RPBE": -3.21}, {"member": "NiAl(110)", "rev-vdW-DF2": -0.83, "r²SCAN+rVV10": -0.87, "optB88-vdW": -0.72, "RPBE": -0.38}, {"member": "Ni₂Al₃(10-11)", "note": "Ni(CH3CH(CH2)CH3)(tmeda)Cl* has a moment in r²SCAN+rVV10 that differs from rev-vdW-DF2's by over 2 μB, so that energy may include the slab's own magnetism.", "rev-vdW-DF2": -3.62, "r²SCAN+rVV10": -3.42, "optB88-vdW": -3.56, "RPBE": -3.24}], "agreement": {"margin": 0.05, "all methods but RPBE": {"on_each_member's_sign": {"agree": 3, "disagree": 0}, "on_each_pair's_order": {"agree": 3, "disagree": 0}}, "all methods": {"on_each_member's_sign": {"agree": 3, "disagree": 0}, "on_each_pair's_order": {"agree": 2, "disagree": 0, "too_close_to_tell": 1}}, "r²SCAN+rVV10 against rev-vdW-DF2": {"on_each_member's_sign": {"agree": 3, "disagree": 0}, "on_each_pair's_order": {"agree": 3, "disagree": 0}, "mean_difference": 0.0133, "mean_absolute_difference_as_percent_of_the_mean_size": 4.7, "mean_absolute_difference_in_changes_between_members_as_percent_of_their_mean_size": 11.5}, "optB88-vdW against rev-vdW-DF2": {"on_each_member's_sign": {"agree": 3, "disagree": 0}, "on_each_pair's_order": {"agree": 3, "disagree": 0}, "mean_difference": 0.0733, "mean_absolute_difference_as_percent_of_the_mean_size": 2.9, "mean_absolute_difference_in_changes_between_members_as_percent_of_their_mean_size": 2.2}, "RPBE against rev-vdW-DF2": {"on_each_member's_sign": {"agree": 3, "disagree": 0}, "on_each_pair's_order": {"agree": 2, "disagree": 0, "too_close_to_tell": 1}, "mean_difference": 0.287, "mean_absolute_difference_as_percent_of_the_mean_size": 11.2, "mean_absolute_difference_in_changes_between_members_as_percent_of_their_mean_size": 15.1}}}, {"quantity": "the barrier, as the rise from the reactants to the highest of them, the top and the products, in eV", "methods_and_checks": ["Plane-wave PAW DFT. rev-vdW-DF2 made the structures and vibrations, from starts that learned potentials proposed, and r²SCAN+rVV10, optB88-vdW and RPBE are single points on those structures. optB88-vdW is close kin to rev-vdW-DF2, so their agreement shows little, and RPBE has no dispersion, so it binds large fragments too weakly. A star marks what is adsorbed. Each fragment is alone in its cell on a clean face, where a film that grows is crowded and rough. Energies are electronic, with no zero-point energy unless they say so. Against 15 barriers of small molecules on Ru, Rh, Ir and NiAl, derived from measurements (three are those of functionals that match molecular beams, one of them RPBE), the mean absolute error was 0.41 eV (46% of the mean size) in rev-vdW-DF2, 0.50 (55%) in r²SCAN+rVV10, 0.35 (39%) in optB88-vdW and 0.16 (18%) in RPBE. On average rev-vdW-DF2 put the 7 from the gas 0.56 eV (77%) too low, the 5 splittings on the surface 0.29 eV (31%) too low and the 3 recombinations 0.28 eV (22%) too high. In rev-vdW-DF2, 29 differences between them of over 0.2 eV (0.87 on average) were 58% off, and 86% had the right sign. So rev-vdW-DF2 missed our pass mark (0.2 eV and 25%, with differences under 50% off and 85% right in sign). RPBE met it. Trends between faces are barely tested. No measured case had a halogen, a precursor or a large ligand, or was on Mo or a silicide. In all 26 whole reactions that were checked against tabulated enthalpies (of metal halides, carbonyls and RuO₄), all four methods put the way from the gaseous precursor to the film too far uphill, by a mean 1.6 to 1.9 eV a molecule (47% to 57% of the mean size). Their spread doesn't show this error, and how it's shared among the steps is unknown."]}]}